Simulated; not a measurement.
{"formula": "CdGa4As4S", "space_group": "R3m", "property": "dielectric response", "method": {"name": "r²SCAN perturbation theory, at 0 K", "program": "dft", "known_error": "In our tests against measurements, in r²SCAN, electronic permittivities of main-group and closed-shell compounds were typically 4% too high (65 crystals), and static ones under 20 were 4% off (85, mostly measured at room temperature)."}, "notes": ["In our tests on crystals that have gaps under 1.5 eV and no Pb or Bi, the electronic permittivity was up to 40% off.", "The indices and the reflectance, at normal incidence, hold well below the gap and above the vibrations, and the polarisability is by Clausius and Mossotti's relation. A single permittivity is a mean over directions, and the single index and the reflectance follow from the mean electronic permittivity. The principal indices are listed lowest first, and the birefringence is their spread.", "Tensors have x along a and y in the plane of a and b, and a Born tensor is that of the atom at its site's listed position, with a row for each direction of the field. An element's sites are numbered in the structure's order.", "The listed frequencies are harmonic, at Γ and transverse, with each degenerate set given once. Stability away from Γ wasn't calculated.", "The static permittivity is for a cell that keeps its shape, so it leaves out any part from a piezoelectric strain."], "caution": "Some of these results are doubtful; see the notes after them.", "values": {"static_permittivity": 12.9, "electronic_permittivity": 10.3, "ionic_permittivity": 2.56, "refractive_index": 3.21, "principal_refractive_indices": [3.148, 3.247, 3.247], "birefringence": 0.099, "reflectance_below_the_gap": 0.276, "electronic_polarisability_Å3_per_formula_unit": 41.9, "static_permittivity_tensor": [[13.0, 0, 0], [0, 13.0, 0], [0, 0, 12.7]], "electronic_permittivity_tensor": [[10.5, 0, 0], [0, 10.5, 0], [0, 0, 9.91]], "born_charges_e": [{"site": "Cd", "mean": 2.24, "tensor": [[1.95, 0, 0], [0, 1.95, 0], [0, 0, 2.83]]}, {"site": "Ga1", "mean": 2.09, "tensor": [[2.16, 0, 0], [0, 2.16, 0], [0, 0, 1.94]]}, {"site": "Ga2", "mean": 2.05, "tensor": [[2.17, 0, 0], [0, 2.17, 0], [0, 0, 1.79]]}, {"site": "Ga3", "mean": 2.57, "tensor": [[2.41, 0, 0], [0, 2.41, 0], [0, 0, 2.89]]}, {"site": "Ga4", "mean": 2.07, "tensor": [[2.15, 0, 0], [0, 2.15, 0], [0, 0, 1.9]]}, {"site": "As1", "mean": -2.03, "tensor": [[-2.23, 0, 0], [0, -2.23, 0], [0, 0, -1.63]]}, {"site": "As2", "mean": -2.12, "tensor": [[-2.25, 0, 0], [0, -2.25, 0], [0, 0, -1.85]]}, {"site": "As3", "mean": -2.04, "tensor": [[-2.13, 0, 0], [0, -2.13, 0], [0, 0, -1.87]]}, {"site": "As4", "mean": -2.05, "tensor": [[-2.13, 0, 0], [0, -2.13, 0], [0, 0, -1.9]]}, {"site": "S", "mean": -2.77, "tensor": [[-2.1, 0, 0], [0, -2.1, 0], [0, 0, -4.12]]}], "infrared_active_frequencies_cm-1": [39, 44, 56, 62, 98, 106, 170, 192, 226, 227, 249, 256, 258, 261, 264, 265, 269, 351], "permittivity_that_each_adds": [0.06, 0.0, 0.01, 0.0, 0.05, 0.0, 0.06, 0.0, 0.08, 0.42, 0.08, 0.11, 0.01, 0.12, 0.35, 0.89, 0.04, 0.29], "other_optical_frequencies_cm-1": [], "highest_polar_longitudinal_frequency_cm-1": 369}, "structure": {"cell": {"a": 4.02, "c": 49.762}, "sites": [["Cd", "3a", 0, 0, 0], ["Ga", "3a", 0, 0, 0.1997], ["Ga", "3a", 0, 0, 0.4016], ["Ga", "3a", 0, 0, 0.5984], ["Ga", "3a", 0, 0, 0.8006], ["As", "3a", 0, 0, 0.0521], ["As", "3a", 0, 0, 0.2492], ["As", "3a", 0, 0, 0.4512], ["As", "3a", 0, 0, 0.8502], ["S", "3a", 0, 0, 0.6447]], "relaxed_in": "r²SCAN", "starting_structure": "a calculated one from the Materials Project"}, "ground_state": {"method": "r²SCAN", "program": "dft", "energy_above_hull_meV_per_atom": 7, "magnetic_order": "none"}, "notes_on_the_results": {"notes": ["The k-mesh may be coarse for the vibrations. It wasn't refined further, since a small error in their forces would change the static permittivity by under 4%.", "The least direct gap is only 0.87 eV in r²SCAN, whose gaps are usually too narrow, so the electronic permittivity and the figures that follow from it may be too large. In our tests r²SCAN's ε∞ was 7% above measurement in GaAs, but 29% in Cu₂O, whose band edge has d states.", "Of the 2.56 that the ions add to the mean permittivity, 0.89 comes from the vibration at 265 cm⁻¹ (kinetic energy 51% Ga and 48% As), 0.42 from that at 227 cm⁻¹ (82% S and 16% Cd) and 0.35 from that at 264 cm⁻¹ (50% Ga and 48% As). The polar vibrations' mean frequency, weighted by what each adds and taken over inverse squares, is 243 cm⁻¹. That leaves out those under 98 cm⁻¹, which together add only 0.07.", "The lowest optical vibration's kinetic energy is 34% Cd, 30% Ga and 29% As, and the highest one's 74% S and 24% Ga.", "The remaining notes are on the crystal's structure and ground state.", "At its size, the gap in r²SCAN is typically 20 to 40% too narrow, by our tests, and can be under half the real one."]}, "run_times": {"this_property": ["r²SCAN DFPT Γ-point phonons, permittivity and Born charges with their ground state (10 atoms, 121 k-points, 484-point k-mesh for the density and further k-points of its own for the field's response): 3.7 min on 16 vCPUs (AMD EPYC)."]}}